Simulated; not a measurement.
{"material": "amorphous N₅₄Si₄₆ at 2.994 g/cm³", "nominal_atomic_percent": {"N": 54.0, "Si": 46.0}, "how_its_cells_were_made": "Learned potentials (NEPs) cooled 6 melts of about 100 atoms (starting temperature 4400 to 5200 K) at 35 to 490 K/ps, at the stated density. Of several coolings of each, the amorphous one of lowest energy was annealed by the learned potential PET-MAD. The amorphous ones were 5 from NEP89 and 1 from the NEP fitted to PBEsol. VASP, in r²SCAN+rVV10 without spin, then relaxed each glass's atoms at 0 K. Springs hindered gas molecules from forming while it was hot. The density is an input. So fast a quench leaves far more dangling bonds than a real film has, and the composition may really crystallise or unmix.", "cells": 6, "density": {"method": "It's an input.", "g_per_cm3": 2.99}, "pressure": {"method": "The static pressure at that density, in r²SCAN+rVV10 by our DFT code.", "known_error": "It was within 1.5 GPa of VASP's in 19 films. It depends on the quench, and isn't a prediction of a deposited film's stress.", "gpa": -2.0}, "thermal_conductivity": {"method": "Calculated by the harmonic theory of Allen and Feldman, in r²SCAN+rVV10 without spin, by our plane-wave PAW DFT code. That relaxed each cell's atoms again at its volume, to 0.003 eV/Å, and found its force constants by perturbation theory, at 500 eV and the k-point (¼, ¼, ¼). They were interpolated to 4×4×4 wavevectors, with the long-ranged forces of the Born charges. A mode's diffusivity sums its couplings to the others by the heat flux, and we gave that sum's delta function a Gaussian's standard deviation of 1.8 meV, which is four spacings of the lower half of the modes. The modes have Bose–Einstein statistics, and the structure is frozen at every temperature. Anharmonicity, the long free paths of sound waves, any electrons' heat and a film's interfaces are left out.", "known_error": "It failed its check, and can read far too low. For 17 films of silicon nitride, silicon and carbon at room temperature, it gave a median 0.7 of the measured value, and 0.4 to 1.0 for eight in ten. It told them apart no better than one constant does. Hydrogenated silicon came out at a third of the measured value, and a bulk diamond-like carbon at under a tenth. Three carbon films read 0.8 to 1.5 at room temperature, and 0.4 to 0.9 at 100 K.", "numerical_tests": "In tests on ten networks' cells, more k-points moved the value at 300 K by 1% or less, and the Born charges' forces by up to 3%. Twice the atoms raised silicon's by 11%. VASP's force constants, with our own sum, agreed within about 1% in one cell.", "cautions": ["Some of these results are doubtful; see the notes after them."], "at_300_k_w_per_m_k": 1.44, "its_standard_error_over_the_cells": 0.01, "by_cell_at_300_k_w_per_m_k": {"1": 1.44, "2": 1.4, "3": 1.46, "4": 1.42, "5": 1.5, "6": 1.45}, "thermal_diffusivity_at_300_k_mm2_per_s": 0.697, "by_temperature_w_per_m_k": {"100 K": 0.527, "150 K": 0.861, "200 K": 1.12, "250 K": 1.3, "300 K": 1.44, "400 K": 1.63, "500 K": 1.74, "600 K": 1.8}, "notes_on_the_results": {"cautions": ["In cells 4 and 5, the Bragg reflections are near or over our limit for a glass, so there may be some crystalline order.", "In cells 1, 2, 3 and 5, halving or doubling the Gaussian changes the value at 300 K by 10 to 11%.", "In every cell, halving or doubling the Gaussian changes the value at 100 K by 18 to 25%."]}}, "minimum_thermal_conductivity": {"method": "Cahill and Pohl's formula, for comparison, with the speeds of sound from Voigt's averages of VASP's r²SCAN+rVV10 elastic constants. For those a learned potential proposed how the ions follow a strain.", "known_error": "For 17 films, the value at 300 K was a median 0.75 of the measured one, and 0.55 to 1.5 for eight in ten. It told them apart no better than one constant does.", "longitudinal_and_transverse_speeds_km_per_s": [10.2, 5.93], "at_300_k_w_per_m_k": 1.6, "at_high_temperature_w_per_m_k": 2.4}, "thermodynamics": {"method": "Our harmonic sums over the same r²SCAN+rVV10 modes of our DFT code, at constant volume.", "known_error": "They weren't checked against measurements. They leave out anharmonicity, expansion, the glass transition and the configurational entropy.", "heat_capacity_j_per_g_k": {"100 K": 0.158, "150 K": 0.313, "200 K": 0.458, "250 K": 0.586, "300 K": 0.692, "400 K": 0.85, "500 K": 0.953, "600 K": 1.02}, "vibrational_entropy_at_300_k_j_per_k_and_mole_of_atoms": 10.3, "zero_point_energy_mev_per_atom": 107.0}, "vibrations": {"method": "Our sums over the same harmonic r²SCAN+rVV10 modes and Allen–Feldman diffusivities of our DFT code, with the cells pooled. A participation ratio is 1 where all atoms share a mode's energy equally.", "known_error": "They weren't checked against measurements. In four cells of various glasses, VASP's wavenumbers agreed within about 5 cm⁻¹ (root mean square). So small a cell describes the lowest band poorly, and overstates a localised mode's participation ratio.", "columns": ["per cent of the modes", "their mean diffusivity in mm²/s", "per cent of the conductivity at 300 K", "their mean participation ratio at Γ", "per cent of the infrared intensity at Γ, by the Born charges of every cell"], "by_wavenumber_per_cm": {"0 to 100": [0.7, 3.884, 6.9, 0.07, 0.1], "100 to 200": [6.3, 1.278, 19.5, 0.47, 0.5], "200 to 300": [12.2, 0.854, 23.3, 0.52, 1.0], "300 to 400": [14.6, 0.741, 21.7, 0.5, 2.8], "400 to 500": [12.4, 0.595, 12.9, 0.48, 6.6], "500 to 600": [9.3, 0.525, 7.2, 0.45, 5.5], "600 to 700": [9.4, 0.333, 3.8, 0.37, 7.0], "700 to 800": [8.3, 0.164, 1.3, 0.22, 22.0], "800 to 900": [10.5, 0.208, 1.6, 0.24, 29.6], "900 to 1000": [9.2, 0.233, 1.2, 0.23, 16.4], "1000 to 1100": [5.3, 0.246, 0.6, 0.15, 6.4], "1100 to 1200": [1.5, 0.099, 0.1, 0.04, 1.8], "1200 to 1300": [0.3, 0.021, 0.0, 0.03, 0.5]}}, "dielectric_response": {"method": "Perturbation theory in r²SCAN+rVV10 by our DFT code, on a shifted 2×2×2 mesh, with the ions' part from the harmonic modes at Γ. One soft mode can dominate that part in a cell, so these are medians over every cell.", "known_error": "These weren't checked against measurements, and defect levels in a quenched cell's gap can inflate them. In 16 cells the electronic constant was a median 7% above that of a method in VASP, and the static one 11%.", "electronic_dielectric_constant": 4.92, "static_dielectric_constant": 9.63, "mean_born_charges_e": {"N": -2.61, "Si": 3.06}}, "run_times": ["r²SCAN+rVV10 relaxation, perturbation theory with a field and Allen–Feldman sums in our DFT code, 6 runs (100 atoms): 519 to 623 s each on 16 vCPUs (AMD EPYC)."]}